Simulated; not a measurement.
{"material": "amorphous InTaO₄ on Si", "family": "amorphous insulators on silicon, germanium and other cubic channels", "design": {"channel": "Si", "host": "In", "guest": "Ta", "share": 0.5, "nitrogen": 0}, "what": "one periodic stack of amorphous InTaO₄ and Si(001), with two interfaces", "formula": "In19Ta19O92Si88", "method": "A stack is periodic, with two abrupt interfaces on Si(001), and has no native oxide, interlayer, hydrogen or fixed charge. The insulator has just enough extra anions to take the electrons of the faces' cut bonds. The insulator was melted and quenched between the faces by the learned potential PET-MAD, with every mass set to 25 u, under restraints that keep the channel whole, its back bonds free of anions, the anions apart and the film unpolarised. Then r²SCAN relaxed it for up to about eight steps at one k-point, with the channel's inner planes held, and lined up the two sides by the potentials at their atoms. The insulator's edges are medians over 6 cells of the glass alone, which PET-MAD quenched and r²SCAN relaxed. They are from PBE0 with 1/ε∞ of exact exchange, in one snapshot of PET-MAD's zero-point and 300 K vibrations. The channel's edges are HSE06's at r²SCAN's lattice, with the valence edge raised as spin–orbit coupling raises r²SCAN's. The code is our DFT code, but for the channel's lattice and spin–orbit shift and the glass's ε∞, which are VASP's.", "check_against_measurements": {"summary": "This method failed its check, against internal photoemission from one group on 12 channels and photoemission from seven groups on silicon. Between channels, a change in the insulator's conduction edge over the channel's valence edge was 0.68 eV off (root mean square), where 0.5 was allowed and predicting no change gives 0.70. A change of insulator was 0.69 eV off for electrons, against 0.64, and 0.87 for holes, against 0.92. Without silica, both were about twice as far off as predicting no change. Against internal photoemission, the conduction edges of insulators other than silica lay 0.5 eV too low on silicon, on average, and 0.5 eV too high on germanium. Barriers for holes were 0.7 eV too high on average, and Al₂O₃'s and HfO₂'s on silicon 0.9 to 2.3 eV too high. Nine of the alloy channels weren't compared, SiGe among them. The channel's gap, which the barrier for electrons subtracts, is unchecked, as are the density, the permittivity and the bonds.", "properties": {}}, "caveats": ["The potential feels no long-range field, and it sets where the ions near the interface end up, and so the interface's dipole. Melting eight pairs again in r²SCAN moved their mean barriers by up to 0.7 eV, and the standard errors leave that out.", "A stack has a gap if r²SCAN gives it over 0.3 eV at its one k-point. The others are averaged in, and the mean is unsound if they are the majority.", "By our own rule, a cell is partly crystallised if its cations' strongest Bragg peak is over half a perfect crystal's. Glassy ones have 0.15 to 0.4 of it, and some lie between.", "The hybrid's gaps of these glasses can miss those of real films by about 2 eV either way. Silica's is 9.9 eV against a measured 8.9 (Afanas'ev and Stesmans, 2000)."], "against_photoemission": "This very pair wasn't compared. In the check's Ta₂O₅ on Si, the barrier for holes is 0.53 eV above one group's measured value. This design may miss by another amount.", "this_stack": {"electron_barrier_ev": 0.175, "hole_barrier_ev": 3.423, "r2scan_gap_at_one_k_point_ev": 0.048}, "mean_of_all_stacks": {"electron_barrier_ev": 0.303, "hole_barrier_ev": 3.295, "percent_with_a_gap": 60.0}, "partly_crystallised": false, "strongest_bragg_peak_of_the_cations": 0.226, "mean_atom_of_the_channel_faces": {"bonds_to_insulator_anions": 2.062, "bonds_to_insulator_cations": 0.0, "bonds_along_the_face": 0.0, "share_with_under_four_bonds": 0.0}, "largest_force_left_ev_angstrom": 0.104, "quench_ps": 14.4, "structure_from_learned_potential": {"lattice_angstrom": [[10.88, 0.0, 0.0], [0.0, 10.88, 0.0], [0.0, 0.0, 31.08]], "sites_fractional": [["Si", 0.0267, 0.0345, 0.4336], ["Si", 0.2306, 0.2491, 0.4382], ["Si", 0.0145, 0.5225, 0.4388], ["Si", 0.218, 0.7355, 0.4376], ["Si", 0.5041, 0.0304, 0.4402], ["Si", 0.7113, 0.2391, 0.4398], ["Si", 0.5107, 0.5308, 0.4376], ["Si", 0.7271, 0.7343, 0.4401], ["Si", 0.1216, 0.3841, 0.3932], ["Si", 0.3712, 0.1363, 0.3938], ["Si", 0.1217, 0.88, 0.392], ["Si", 0.3682, 0.6344, 0.3942], ["Si", 0.6144, 0.3807, 0.3939], ["Si", 0.8675, 0.1362, 0.3966], ["Si", 0.6186, 0.8813, 0.3977], ["Si", 0.8706, 0.629, 0.395], ["Si", 0.9975, 0.2534, 0.351], ["Si", 0.2531, 0.0022, 0.3502], ["Si", 0.9963, 0.7511, 0.3501], ["Si", 0.2522, 0.502, 0.3501], ["Si", 0.498, 0.2532, 0.3493], ["Si", 0.7501, 0.0008, 0.3525], ["Si", 0.4998, 0.7552, 0.3512], ["Si", 0.7499, 0.4996, 0.3511], ["Si", 0.125, 0.125, 0.3063], ["Si", 0.375, 0.375, 0.3063], ["Si", 0.125, 0.625, 0.3063], ["Si", 0.375, 0.875, 0.3063], ["Si", 0.625, 0.125, 0.3063], ["Si", 0.875, 0.375, 0.3063], ["Si", 0.625, 0.625, 0.3063], ["Si", 0.875, 0.875, 0.3063], ["Si", 0.0, 0.0, 0.2625], ["Si", 0.25, 0.25, 0.2625], ["Si", 0.0, 0.5, 0.2625], ["Si", 0.25, 0.75, 0.2625], ["Si", 0.5, 0.0, 0.2625], ["Si", 0.75, 0.25, 0.2625], ["Si", 0.5, 0.5, 0.2625], ["Si", 0.75, 0.75, 0.2625], ["Si", 0.125, 0.375, 0.2188], ["Si", 0.375, 0.125, 0.2188], ["Si", 0.125, 0.875, 0.2188], ["Si", 0.375, 0.625, 0.2188], ["Si", 0.625, 0.375, 0.2188], ["Si", 0.875, 0.125, 0.2188], ["Si", 0.625, 0.875, 0.2188], ["Si", 0.875, 0.625, 0.2188], ["Si", 0.0, 0.25, 0.175], ["Si", 0.25, 0.0, 0.175], ["Si", 0.0, 0.75, 0.175], ["Si", 0.25, 0.5, 0.175], ["Si", 0.5, 0.25, 0.175], ["Si", 0.75, 0.0, 0.175], ["Si", 0.5, 0.75, 0.175], ["Si", 0.75, 0.5, 0.175], ["Si", 0.125, 0.125, 0.1313], ["Si", 0.375, 0.375, 0.1313], ["Si", 0.125, 0.625, 0.1313], ["Si", 0.375, 0.875, 0.1313], ["Si", 0.625, 0.125, 0.1313], ["Si", 0.875, 0.375, 0.1313], ["Si", 0.625, 0.625, 0.1313], ["Si", 0.875, 0.875, 0.1313], ["Si", 0.004, 0.9941, 0.085], ["Si", 0.2557, 0.2452, 0.0859], ["Si", 0.0054, 0.4946, 0.0875], ["Si", 0.2454, 0.7519, 0.0868], ["Si", 0.5073, 0.9966, 0.0861], ["Si", 0.7552, 0.244, 0.0887], ["Si", 0.5021, 0.4957, 0.0867], ["Si", 0.7538, 0.7499, 0.086], ["Si", 0.1312, 0.3692, 0.0424], ["Si", 0.3815, 0.1181, 0.0415], ["Si", 0.1243, 0.869, 0.0367], ["Si", 0.3703, 0.6213, 0.0459], ["Si", 0.6314, 0.366, 0.0447], ["Si", 0.873, 0.1165, 0.0447], ["Si", 0.6397, 0.8785, 0.0397], ["Si", 0.8816, 0.6218, 0.0444], ["Si", 0.9833, 0.2575, 0.0024], ["Si", 0.2845, 0.9708, 0.9957], ["Si", 0.0154, 0.7127, 0.9933], ["Si", 0.2337, 0.5162, 0.9979], ["Si", 0.5315, 0.2214, 0.9996], ["Si", 0.7124, 0.9959, 0.9749], ["Si", 0.4848, 0.758, 0.0047], ["Si", 0.7804, 0.471, 0.0038], ["O", 0.8045, 0.6891, 0.7022], ["Ta", 0.3059, 0.9209, 0.5254], ["Ta", 0.6516, 0.5883, 0.7164], ["O", 0.4682, 0.4347, 0.5641], ["In", 0.7803, 0.1567, 0.6048], ["In", 0.2404, 0.7894, 0.7657], ["O", 0.4221, 0.9896, 0.4809], ["O", 0.7015, 0.4537, 0.6849], ["O", 0.9612, 0.589, 0.811], ["In", 0.6502, 0.7111, 0.9203], ["Ta", 0.2409, 0.9646, 0.8888], ["O", 0.0426, 0.3183, 0.7791], ["O", 0.844, 0.0279, 0.9526], ["O", 0.0057, 0.6675, 0.5518], ["O", 0.2958, 0.4631, 0.9544], ["O", 0.8543, 0.0989, 0.7824], ["O", 0.3734, 0.2942, 0.7944], ["O", 0.6218, 0.628, 0.4515], ["O", 0.1277, 0.6154, 0.9835], ["Ta", 0.7592, 0.411, 0.9018], ["In", 0.0918, 0.9761, 0.6409], ["O", 0.748, 0.5698, 0.7701], ["Ta", 0.924, 0.6544, 0.7565], ["In", 0.1491, 0.531, 0.6886], ["O", 0.0264, 0.2023, 0.9558], ["O", 0.4574, 0.4962, 0.485], ["O", 0.9149, 0.9744, 0.6731], ["O", 0.302, 0.6259, 0.8011], ["O", 0.7681, 0.5461, 0.5352], ["O", 0.6894, 0.1752, 0.664], ["Ta", 0.7219, 0.1869, 0.815], ["O", 0.2569, 0.8408, 0.8311], ["O", 0.5024, 0.8816, 0.6444], ["O", 0.9872, 0.3996, 0.5637], ["In", 0.6871, 0.6906, 0.8197], ["O", 0.9148, 0.9251, 0.5596], ["Ta", 0.9407, 0.1218, 0.9098], ["O", 0.4092, 0.0225, 0.8801], ["O", 0.9225, 0.1938, 0.5212], ["O", 0.9306, 0.465, 0.8927], ["In", 0.3962, 0.0227, 0.6732], ["O", 0.1771, 0.1309, 0.7428], ["O", 0.2327, 0.5531, 0.5441], ["O", 0.6479, 0.9073, 0.9373], ["In", 0.9485, 0.6591, 0.8876], ["O", 0.2514, 0.0203, 0.9476], ["O", 0.8636, 0.8188, 0.8648], ["In", 0.5899, 0.3016, 0.7034], ["O", 0.7473, 0.6018, 0.8763], ["O", 0.4323, 0.9496, 0.5653], ["O", 0.0642, 0.0001, 0.8953], ["O", 0.5334, 0.668, 0.967], ["O", 0.5276, 0.4672, 0.7388], ["O", 0.2247, 0.8103, 0.563], ["O", 0.8059, 0.0635, 0.8629], ["Ta", 0.3749, 0.7454, 0.6682], ["Ta", 0.5823, 0.8754, 0.5887], ["O", 0.8886, 0.371, 0.9937], ["Ta", 0.867, 0.9306, 0.8195], ["O", 0.5662, 0.7459, 0.5483], ["O", 0.5856, 0.4116, 0.8928], ["O", 0.3936, 0.5588, 0.8817], ["O", 0.7517, 0.3104, 0.5712], ["In", 0.9278, 0.3259, 0.7206], ["In", 0.0897, 0.3104, 0.6068], ["O", 0.0003, 0.219, 0.8611], ["O", 0.9561, 0.4539, 0.4789], ["O", 0.4181, 0.2025, 0.6963], ["In", 0.807, 0.0945, 0.7116], ["O", 0.1307, 0.1384, 0.4469], ["O", 0.5764, 0.1649, 0.8494], ["O", 0.2813, 0.3149, 0.4815], ["O", 0.8025, 0.2554, 0.9173], ["In", 0.8677, 0.7978, 0.6522], ["O", 0.7389, 0.5081, 0.9545], ["Ta", 0.4201, 0.4037, 0.9143], ["O", 0.6449, 0.9766, 0.7193], ["In", 0.5971, 0.9739, 0.876], ["In", 0.5808, 0.5603, 0.5351], ["O", 0.4771, 0.2999, 0.9601], ["In", 0.3667, 0.4718, 0.7717], ["Ta", 0.0013, 0.0508, 0.5348], ["O", 0.5722, 0.7835, 0.8636], ["O", 0.6751, 0.0139, 0.5809], ["O", 0.6133, 0.1293, 0.4523], ["O", 0.8288, 0.7999, 0.7803], ["O", 0.7454, 0.3198, 0.4806], ["O", 0.2509, 0.3049, 0.5729], ["O", 0.5752, 0.7427, 0.7664], ["O", 0.1147, 0.5263, 0.6251], ["O", 0.9416, 0.7342, 0.9491], ["O", 0.6247, 0.118, 0.9788], ["Ta", 0.55, 0.9165, 0.7623], ["O", 0.0936, 0.3139, 0.6748], ["O", 0.2761, 0.802, 0.908], ["Ta", 0.1425, 0.6642, 0.5848], ["O", 0.2701, 0.8032, 0.4799], ["O", 0.1833, 0.0405, 0.5334], ["O", 0.3203, 0.6629, 0.6224], ["O", 0.3935, 0.8791, 0.7292], ["O", 0.0492, 0.7829, 0.6295], ["O", 0.0294, 0.9533, 0.8062], ["Ta", 0.3217, 0.4108, 0.5345], ["Ta", 0.2358, 0.2342, 0.7024], ["O", 0.0006, 0.1264, 0.601], ["O", 0.7845, 0.7881, 0.483], ["O", 0.5318, 0.6696, 0.6817], ["O", 0.4463, 0.0423, 0.7892], ["O", 0.7396, 0.7767, 0.6041], ["O", 0.2631, 0.8884, 0.6598], ["O", 0.2276, 0.1237, 0.6533], ["O", 0.6535, 0.2248, 0.7624], ["O", 0.3566, 0.2869, 0.8795], ["O", 0.9871, 0.9736, 0.4788], ["O", 0.7784, 0.3396, 0.8353], ["In", 0.8356, 0.7428, 0.5439], ["O", 0.2318, 0.0958, 0.8392], ["Ta", 0.28, 0.6785, 0.8634], ["Ta", 0.8524, 0.3827, 0.5285], ["Ta", 0.395, 0.162, 0.8309], ["O", 0.1193, 0.6277, 0.4503], ["O", 0.0616, 0.751, 0.7456], ["O", 0.1311, 0.6138, 0.8736], ["O", 0.2769, 0.6622, 0.7113], ["In", 0.9757, 0.4018, 0.8324], ["O", 0.6678, 0.9639, 0.809], ["In", 0.074, 0.1398, 0.8023], ["O", 0.9831, 0.5168, 0.7214], ["O", 0.3904, 0.8657, 0.9881], ["O", 0.2664, 0.4048, 0.7196]]}, "structure_after_r2scan": {"lattice_angstrom": [[10.88, 0.0, 0.0], [0.0, 10.88, 0.0], [0.0, 0.0, 31.08]], "sites_fractional": [["Si", 0.0218, 0.0374, 0.4359], ["Si", 0.2304, 0.2459, 0.4353], ["Si", 0.0166, 0.5202, 0.4392], ["Si", 0.2208, 0.7289, 0.4366], ["Si", 0.5055, 0.0298, 0.4407], ["Si", 0.7187, 0.2283, 0.4374], ["Si", 0.5149, 0.5256, 0.4398], ["Si", 0.7253, 0.7339, 0.44], ["Si", 0.1193, 0.382, 0.3926], ["Si", 0.3725, 0.1327, 0.3935], ["Si", 0.1202, 0.8796, 0.3951], ["Si", 0.3704, 0.6265, 0.395], ["Si", 0.6175, 0.3774, 0.3954], ["Si", 0.8677, 0.1283, 0.3938], ["Si", 0.6164, 0.8796, 0.398], ["Si", 0.8699, 0.6269, 0.3963], ["Si", 0.9963, 0.2515, 0.3501], ["Si", 0.2508, 0.9997, 0.3508], ["Si", 0.9964, 0.7506, 0.3513], ["Si", 0.2509, 0.5002, 0.3499], ["Si", 0.4987, 0.2529, 0.3497], ["Si", 0.7469, 0.9962, 0.3513], ["Si", 0.4984, 0.7522, 0.3516], ["Si", 0.7497, 0.4984, 0.3515], ["Si", 0.125, 0.125, 0.3063], ["Si", 0.375, 0.375, 0.3063], ["Si", 0.125, 0.625, 0.3063], ["Si", 0.375, 0.875, 0.3063], ["Si", 0.625, 0.125, 0.3063], ["Si", 0.875, 0.375, 0.3063], ["Si", 0.625, 0.625, 0.3063], ["Si", 0.875, 0.875, 0.3063], ["Si", 0.0, 0.0, 0.2625], ["Si", 0.25, 0.25, 0.2625], ["Si", 0.0, 0.5, 0.2625], ["Si", 0.25, 0.75, 0.2625], ["Si", 0.5, 0.0, 0.2625], ["Si", 0.75, 0.25, 0.2625], ["Si", 0.5, 0.5, 0.2625], ["Si", 0.75, 0.75, 0.2625], ["Si", 0.125, 0.375, 0.2188], ["Si", 0.375, 0.125, 0.2188], ["Si", 0.125, 0.875, 0.2188], ["Si", 0.375, 0.625, 0.2188], ["Si", 0.625, 0.375, 0.2188], ["Si", 0.875, 0.125, 0.2188], ["Si", 0.625, 0.875, 0.2188], ["Si", 0.875, 0.625, 0.2188], ["Si", 0.0, 0.25, 0.175], ["Si", 0.25, 0.0, 0.175], ["Si", 0.0, 0.75, 0.175], ["Si", 0.25, 0.5, 0.175], ["Si", 0.5, 0.25, 0.175], ["Si", 0.75, 0.0, 0.175], ["Si", 0.5, 0.75, 0.175], ["Si", 0.75, 0.5, 0.175], ["Si", 0.125, 0.125, 0.1313], ["Si", 0.375, 0.375, 0.1313], ["Si", 0.125, 0.625, 0.1313], ["Si", 0.375, 0.875, 0.1313], ["Si", 0.625, 0.125, 0.1313], ["Si", 0.875, 0.375, 0.1313], ["Si", 0.625, 0.625, 0.1313], ["Si", 0.875, 0.875, 0.1313], ["Si", 0.0064, 0.9904, 0.0856], ["Si", 0.2564, 0.2446, 0.0865], ["Si", 0.0049, 0.4948, 0.0876], ["Si", 0.2463, 0.7516, 0.0871], ["Si", 0.5078, 0.997, 0.0858], ["Si", 0.7519, 0.2458, 0.0888], ["Si", 0.5022, 0.4958, 0.0873], ["Si", 0.7547, 0.7499, 0.086], ["Si", 0.134, 0.3705, 0.0434], ["Si", 0.3818, 0.1203, 0.0415], ["Si", 0.1272, 0.8702, 0.0366], ["Si", 0.3722, 0.6217, 0.0467], ["Si", 0.6299, 0.3685, 0.0443], ["Si", 0.883, 0.1241, 0.0477], ["Si", 0.642, 0.88, 0.0396], ["Si", 0.8823, 0.6234, 0.0442], ["Si", 0.9866, 0.2623, 0.0032], ["Si", 0.2865, 0.9725, 0.9965], ["Si", 0.0202, 0.7154, 0.9952], ["Si", 0.2355, 0.5175, 0.9997], ["Si", 0.5313, 0.2231, 0.0001], ["Si", 0.7093, 0.995, 0.9747], ["Si", 0.4853, 0.7604, 0.0063], ["Si", 0.7812, 0.4719, 0.0049], ["O", 0.8148, 0.6895, 0.7005], ["Ta", 0.3032, 0.9115, 0.5229], ["Ta", 0.6661, 0.5875, 0.7155], ["O", 0.4491, 0.4271, 0.569], ["In", 0.7115, 0.181, 0.585], ["In", 0.2548, 0.7944, 0.7659], ["O", 0.4226, 0.9892, 0.4819], ["O", 0.7272, 0.4448, 0.6894], ["O", 0.9653, 0.5925, 0.8087], ["In", 0.6239, 0.7147, 0.9164], ["Ta", 0.245, 0.9725, 0.8892], ["O", 0.0321, 0.3229, 0.7776], ["O", 0.8422, 0.0342, 0.9544], ["O", 0.997, 0.6534, 0.5584], ["O", 0.2962, 0.4618, 0.9561], ["O", 0.8666, 0.1128, 0.7859], ["O", 0.3759, 0.3, 0.793], ["O", 0.6216, 0.6276, 0.4517], ["O", 0.1294, 0.6151, 0.9846], ["Ta", 0.7583, 0.4187, 0.9021], ["In", 0.1132, 0.962, 0.6402], ["O", 0.7543, 0.5776, 0.77], ["Ta", 0.9346, 0.6609, 0.7548], ["In", 0.1562, 0.5435, 0.6867], ["O", 0.0262, 0.2047, 0.9567], ["O", 0.4686, 0.483, 0.4879], ["O", 0.9306, 0.9665, 0.6704], ["O", 0.3119, 0.6289, 0.8017], ["O", 0.7753, 0.5483, 0.5286], ["O", 0.6796, 0.1868, 0.6519], ["Ta", 0.7281, 0.1951, 0.813], ["O", 0.2635, 0.8467, 0.8311], ["O", 0.5157, 0.8755, 0.644], ["O", 0.9589, 0.3775, 0.5717], ["In", 0.6983, 0.7021, 0.8189], ["O", 0.931, 0.9024, 0.5655], ["Ta", 0.9399, 0.1267, 0.9103], ["O", 0.4131, 0.0311, 0.8803], ["O", 0.8719, 0.1676, 0.5449], ["O", 0.9287, 0.4758, 0.8924], ["In", 0.414, 0.0222, 0.6729], ["O", 0.1868, 0.1352, 0.7464], ["O", 0.226, 0.5477, 0.5413], ["O", 0.6467, 0.9102, 0.9357], ["In", 0.9479, 0.6685, 0.8905], ["O", 0.2546, 0.0244, 0.9482], ["O", 0.8651, 0.821, 0.8618], ["In", 0.5949, 0.3021, 0.7015], ["O", 0.7416, 0.6111, 0.8772], ["O", 0.4263, 0.9266, 0.5658], ["O", 0.0661, 0.0083, 0.8959], ["O", 0.5316, 0.6681, 0.9685], ["O", 0.5358, 0.4708, 0.7365], ["O", 0.2164, 0.8012, 0.5625], ["O", 0.8065, 0.0645, 0.8647], ["Ta", 0.3874, 0.7402, 0.6671], ["Ta", 0.5808, 0.8593, 0.5862], ["O", 0.8896, 0.3728, 0.9946], ["Ta", 0.8739, 0.9387, 0.8179], ["O", 0.5704, 0.7186, 0.5512], ["O", 0.5844, 0.4192, 0.893], ["O", 0.3969, 0.5725, 0.8865], ["O", 0.6971, 0.3516, 0.5585], ["In", 0.9313, 0.3301, 0.718], ["In", 0.0954, 0.3017, 0.6075], ["O", 0.0028, 0.2271, 0.8622], ["O", 0.97, 0.4543, 0.4832], ["O", 0.4281, 0.2036, 0.6978], ["In", 0.812, 0.1017, 0.695], ["O", 0.1262, 0.142, 0.4472], ["O", 0.5799, 0.1716, 0.8478], ["O", 0.2847, 0.315, 0.4775], ["O", 0.8043, 0.2632, 0.9173], ["In", 0.8803, 0.7929, 0.6475], ["O", 0.7381, 0.507, 0.9555], ["Ta", 0.4204, 0.4075, 0.9154], ["O", 0.6453, 0.9972, 0.7151], ["In", 0.6046, 0.9857, 0.8749], ["In", 0.5891, 0.5254, 0.5421], ["O", 0.4788, 0.2993, 0.9593], ["In", 0.3721, 0.4781, 0.7681], ["Ta", 0.9928, 0.0413, 0.5426], ["O", 0.5721, 0.7976, 0.8589], ["O", 0.6647, 0.0014, 0.5729], ["O", 0.6159, 0.1272, 0.4545], ["O", 0.842, 0.8082, 0.7775], ["O", 0.7809, 0.2974, 0.4775], ["O", 0.2389, 0.2968, 0.5658], ["O", 0.5898, 0.7564, 0.7643], ["O", 0.1285, 0.5068, 0.624], ["O", 0.95, 0.7451, 0.9507], ["O", 0.6246, 0.1186, 0.9802], ["Ta", 0.5608, 0.9288, 0.7602], ["O", 0.0924, 0.2948, 0.6757], ["O", 0.276, 0.8088, 0.9079], ["Ta", 0.1455, 0.6536, 0.5842], ["O", 0.2802, 0.7879, 0.4798], ["O", 0.1764, 0.0233, 0.5277], ["O", 0.3249, 0.6553, 0.6231], ["O", 0.4038, 0.8845, 0.7287], ["O", 0.067, 0.7611, 0.6357], ["O", 0.0367, 0.9588, 0.8062], ["Ta", 0.3182, 0.4067, 0.5312], ["Ta", 0.2422, 0.233, 0.7039], ["O", 0.0579, 0.1048, 0.5987], ["O", 0.7831, 0.7934, 0.4826], ["O", 0.5456, 0.6628, 0.6793], ["O", 0.4519, 0.0449, 0.7896], ["O", 0.7441, 0.7706, 0.6033], ["O", 0.2812, 0.8831, 0.6583], ["O", 0.2453, 0.1169, 0.6574], ["O", 0.6619, 0.2382, 0.7612], ["O", 0.3585, 0.2952, 0.8782], ["O", 0.9677, 0.0003, 0.4827], ["O", 0.779, 0.3482, 0.8353], ["In", 0.8333, 0.7355, 0.5417], ["O", 0.235, 0.1037, 0.8396], ["Ta", 0.2814, 0.6845, 0.8634], ["Ta", 0.8532, 0.3873, 0.5257], ["Ta", 0.3983, 0.1685, 0.8302], ["O", 0.1192, 0.6259, 0.4514], ["O", 0.0768, 0.7509, 0.7452], ["O", 0.1305, 0.6232, 0.8728], ["O", 0.2927, 0.6619, 0.7124], ["In", 0.9744, 0.4084, 0.8325], ["O", 0.6793, 0.9771, 0.8056], ["In", 0.0748, 0.1476, 0.803], ["O", 0.9903, 0.5193, 0.7193], ["O", 0.391, 0.8664, 0.9885], ["O", 0.268, 0.4083, 0.717]]}, "definitions": "The barrier for holes is the channel's valence edge less the insulator's, and that for electrons is the insulator's conduction edge less the channel's. By our own rule, the glass's valence edge passes over one filled level for every 20 anions, which in oxides usually puts it 0.2 to 0.7 eV under the highest, and with nitrogen can put it further. Its conduction edge passes over up to as many empty levels that are spread over fewer than ten atoms.", "run_times": ["r²SCAN and HSE06 on the channel's crystal in our DFT code (8 atoms): 26 s on 16 vCPUs (Intel Xeon).", "melt, quench and vibrations of the glass with PET-MAD, 6 runs (108 atoms): 1,815 to 2,124 s each on 4 vCPUs (AMD EPYC).", "r²SCAN relaxation of the glass in our DFT code, 6 runs (108 atoms): 241 to 476 s each on 16 vCPUs (AMD EPYC).", "levels of the glass in our DFT code, once with HSE06 and twice with dielectric-dependent PBE0, 6 runs (108 atoms): 308 to 527 s each on 16 vCPUs (AMD EPYC, Intel Xeon).", "melt and quench of the insulator on the channel with PET-MAD, 10 runs (218 atoms): 458 to 1,276 s each on 16 vCPUs (AMD EPYC, Intel Xeon).", "r²SCAN relaxation of the stack in our DFT code, 10 runs (218 atoms): 118 to 453 s each on 16 vCPUs (AMD EPYC, Intel Xeon)."]}